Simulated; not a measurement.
{"formula": "Ta4W3Fe", "space_group": "Pmmm", "property": "Bader charges", "method": {"name": "r²SCAN, with Bader's analysis of the density", "program": "our DFT code", "known_error": "In our tests on over 100 crystals, our DFT code's and VASP's mean charges of an element differed by 0.01 e in the median, and by about 0.3 e at most, in perchlorates, where our DFT code's match a calculation with all the electrons."}, "notes": ["Sites are numbered by element in the order of the structure's list, and are given only where an element's atoms differ by 0.05 e or more.", "A Bader charge is not an oxidation state: in a salt it's usually smaller, and in an alloy it also counts how the atoms share the space.", "Our own script averages the atoms' charges, and gives any maximum of the density on a bond between two like atoms of a non-metal or metalloid to those atoms.", "Electrons between the atoms, as in an electride, count as an atom's unless the density has a maximum there.", "The values leave out spin–orbit coupling.", "The remaining notes are on the crystal's structure and ground state.", "r²SCAN puts the magnetic metals Cr, Fe and Co too low in energy beside many of their compounds, so one that has been made can seem unstable, most of all where that element is among its competing phases.", "r²SCAN can give a metal moments that are too large, or that the real one lacks, and can choose the wrong order."], "values": {"mean_charges_e": {"Ta": 0.73, "W": -0.75, "Fe": -0.69}, "charges_of_unlike_sites_e": {"W1": -0.7, "W2": -0.77}, "mean_basin_volumes_Å3": {"Ta": 14.7, "W": 18.8, "Fe": 14.7}}, "structure": {"cell": {"a": 3.209, "b": 4.514, "c": 8.974}, "sites": [["Ta", "1a", 0, 0, 0], ["Ta", "1c", 0, 0, 0.5], ["Ta", "2r", 0, 0.5, 0.2578], ["W", "1f", 0.5, 0.5, 0], ["W", "2s", 0.5, 0, 0.2544], ["Fe", "1h", 0.5, 0.5, 0.5]], "relaxed_in": "r²SCAN", "starting_structure": "a calculated one from the Alexandria database"}, "ground_state": {"method": "r²SCAN", "program": "our DFT code", "energy_above_hull_meV_per_atom": 42, "magnetic_order": "antiferromagnetic"}, "run_times": {"this_property": ["Our DFT code, r²SCAN single point with Bader charges (16 atoms, 320 k-points, spin-polarised): 1.7 min on 16 vCPUs (AMD EPYC)."]}}